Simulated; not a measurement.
{"formula": "Ba3CuFe2O9", "space_group": "C2/m", "property": "orbital make-up of the electronic states", "method": {"name": "r²SCAN+U (U = 3 eV on Cu and 2.5 eV on Fe), with Löwdin's projections of the states", "program": "our DFT code", "known_error": "In our tests on eleven compounds of Cr to Ni, VASP's U, which acts on other orbitals than our DFT code's, gave the d states 1 to 9 points more of the valence edge, in one made the lowest empty state another band's, and moved the d states' centre up by up to 0.4 eV and the anion's p down by up to 0.6 in the five where those were compared, while another choice of orbitals often changes a share by 10 to 60% of itself."}, "notes": ["Our DFT code projects the states on free atoms' orbitals, made orthogonal by Löwdin's method, and our own script averages over energy, so counts and shares are approximate.", "A shell's centre is the mean energy of the middle 80% of its filled states, over all its element's atoms, and its marks are the means around their 10% and 90% points. Its count includes its share of the bonds, so a formally empty shell has one too.", "What a shell has below the lowest energy that is counted, as in the 2s bands of N, O and F, is left out, so its count can be short.", "Energies are from the Fermi level, and states are counted down to −12 eV, or −17 for Ba 5p. A shell may have gaps between its marks, so its centre is a mean and needn't be a level. Weight in a distant band can pull a mark far out, and the centre too.", "The U lowers the filled states of the shell that it acts on and raises the empty ones, so these figures depend on its size.", "Densities of states are of both spins, and are converged to about 5%, except beside narrow peaks and in dips. Those at the Fermi level are averaged over about 0.1 eV, so beside a steep edge they take in its tail.", "The rest of the states lies in shells that aren't named, such as most elements' outer s, or in no orbital, as between the atoms. Most metals' empty p shells aren't projected on, so their neighbours' counts and shares take in part of that weight.", "The empty d shell of Ba is projected on for the shares, and not for the counts.", "The d shell of Ba is wide enough to take in part of the neighbours' states, so its weight at the Fermi level can be too high.", "These states are calculated without spin–orbit coupling, which would split Ba 5p.", "The remaining notes are on the crystal's structure and ground state.", "r²SCAN+U can choose the wrong magnetic order, or give one to a crystal that really has none.", "With a U, an order of the d orbitals can distort a crystal far more than it really does."], "caution": "The crystal's structure or ground state is in some doubt; see the notes after the results.", "values": {"filled_shells": {"Ba 5p": {"electrons_per_atom": 5.9, "centre_eV": -9.81, "lower_mark_eV": -10.2, "upper_mark_eV": -7.8}, "Cu 3d": {"electrons_per_atom": 9.1, "centre_eV": -3.95, "lower_mark_eV": -5.2, "upper_mark_eV": -1.5}, "Fe 3d": {"electrons_per_atom": 5.7, "centre_eV": -5.44, "lower_mark_eV": -6.6, "upper_mark_eV": -1.9}, "O 2p": {"electrons_per_atom": 5.1, "centre_eV": -1.98, "lower_mark_eV": -5.1, "upper_mark_eV": -0.4}}, "states_at_the_fermi_level_per_eV_per_atom": 0.33, "mean_states_per_eV_per_atom_in_ranges_from_the_fermi_level": {"−1.5 to 0 eV": 1.14, "−0.3 to 0 eV": 0.68, "0 to 0.3 eV": 0.18, "0 to 1.5 eV": 0.17}, "shares_at_the_fermi_level_percent": {"O 2p": 91, "Fe 3d": 3, "Cu 3d": 2, "Ba 5d": 1, "the rest": 2}, "states_at_the_fermi_level_per_eV_per_atom_of_its_element": {"Ba 5d": 0.021, "Cu 3d": 0.1, "Fe 3d": 0.084, "O 2p": 0.49}}, "structure": {"cell": {"a": 9.941, "b": 5.518, "c": 6.909, "beta": 93.38}, "sites": [["Ba", "2a", 0, 0, 0], ["Ba", "4i", 0.3315, 0, 0.6652], ["Cu", "2c", 0, 0, 0.5], ["Fe", "4i", 0.3373, 0, 0.167], ["O", "2b", 0, 0.5, 0], ["O", "4e", 0.25, 0.25, 0], ["O", "4i", 0.1929, 0, 0.3111], ["O", "8j", 0.0773, 0.2484, 0.6701]], "relaxed_in": "r²SCAN+U (U = 3 eV on Cu and 2.5 eV on Fe)", "starting_structure": "a calculated one from the Alexandria database"}, "ground_state": {"method": "r²SCAN+U", "program": "our DFT code", "energy_above_hull_meV_per_atom": 99, "magnetic_order": "ferromagnetic"}, "notes_on_the_results": {"notes": ["Within 1.5 eV of the Fermi level the density of states, per eV and atom and averaged over about 0.1 eV, is highest (1.41) at −0.95 eV. It stays above half of that from −1.93 to −0.18 eV, which reaches beyond those 1.5 eV. Within 1.5 eV of the Fermi level it is lowest (0.085) at +0.50 eV.", "The remaining notes are on the crystal's structure and ground state.", "The crystal's relaxation began in space group P-3m1 with 15 atoms in the primitive cell, and didn't keep that symmetry.", "The electrons with a U may settle in several states, and this is the lowest that a search found in this cell.", "The crystal comes out as a metal with its U, which suits insulators: a U favours moments, and an order of charges or orbitals that would open a gap can be missed."]}, "run_times": {"this_property": ["Our DFT code, r²SCAN+U single point with density of states, 2 runs (15 atoms, 320 k-points, 1,960-point k-mesh for the density of states, spin-polarised): 2.8 min each on 16 vCPUs (AMD EPYC).", "Of these, the runs added for the analysis of the shells (methods run: r²SCAN+U) used 45 vCPU-minutes.", "Of these, the runs added for the analysis of the Fermi level (methods run: r²SCAN+U) used 44 vCPU-minutes.", "A calculation may also rest on runs that weren't added for it."]}}